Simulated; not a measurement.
{"formula": "FeNi14Zn", "space_group": "Amm2", "property": "orbital make-up of the electronic states", "method": {"name": "r²SCAN, with Löwdin's projections of the states", "program": "our DFT code", "known_error": "In our tests on 61 crystals, our DFT code and VASP agreed within 0.05 eV on a centre and 1 point on a share nine times in ten, but another choice of orbitals often changes a share by 10 to 60% of itself, and typically moves a centre by 0.1 eV, or by 0.3 for an early metal's d and 0.7 for a metal's p."}, "notes": ["Our DFT code projects the states on free atoms' orbitals, made orthogonal by Löwdin's method, and our own script averages over energy, so counts and shares are approximate.", "A shell's centre is the mean energy of the middle 80% of its filled states, over all its element's atoms, and its marks are the means around their 10% and 90% points. Its count includes its share of the bonds, so a formally empty shell has one too.", "In our tests against measurement (in arXiv:1505.05245 and arXiv:2007.11150), r²SCAN put the d states of Zn and Cd 1.6 to 3.2 eV too high.", "Energies are from the Fermi level, and states are counted down to −12 eV, or −17 for Zn 3d. A shell may have gaps between its marks, so its centre is a mean and needn't be a level. Weight in a distant band can pull a mark far out, and the centre too.", "Densities of states are of both spins, and are converged to about 5%, except beside narrow peaks and in dips. Those at the Fermi level are averaged over about 0.1 eV, so beside a steep edge they take in its tail.", "The rest of the states lies in shells that aren't named, such as most elements' outer s, or in no orbital, as between the atoms. Most metals' empty p shells aren't projected on, so their neighbours' counts and shares take in part of that weight.", "The remaining notes are on the crystal's structure and ground state.", "r²SCAN puts the magnetic metals Cr, Fe and Co too low in energy beside many of their compounds, so one that has been made can seem unstable, most of all where that element is among its competing phases.", "r²SCAN can give a metal moments that are too large, or that the real one lacks, and can choose the wrong order."], "values": {"filled_shells": {"Fe 3d": {"electrons_per_atom": 6.6, "centre_eV": -3.51, "lower_mark_eV": -5.3, "upper_mark_eV": -1.2}, "Ni 3d": {"electrons_per_atom": 8.8, "centre_eV": -2.3, "lower_mark_eV": -4.3, "upper_mark_eV": -0.8}, "Zn 3d": {"electrons_per_atom": 9.9, "centre_eV": -7.63, "lower_mark_eV": -7.8, "upper_mark_eV": -6.8}}, "states_at_the_fermi_level_per_eV_per_atom": 1.05, "mean_states_per_eV_per_atom_in_ranges_from_the_fermi_level": {"−1.5 to 0 eV": 1.69, "−0.3 to 0 eV": 1.0, "0 to 0.3 eV": 1.08, "0 to 1.5 eV": 0.7}, "shares_at_the_fermi_level_percent": {"Ni 3d": 86, "Fe 3d": 4, "the rest": 10}, "states_at_the_fermi_level_per_eV_per_atom_of_its_element": {"Fe 3d": 0.68, "Ni 3d": 1.04, "Zn 3d": 0.016}}, "structure": {"cell": {"a": 8.089, "b": 4.978, "c": 8.536}, "sites": [["Fe", "2a", 0, 0, 0], ["Ni", "2b", 0.5, 0, 0.1638], ["Ni", "2b", 0.5, 0, 0.6637], ["Ni", "4c", 0.2499, 0, 0.8323], ["Ni", "4c", 0.2516, 0, 0.3312], ["Ni", "4d", 0, 0.2487, 0.7493], ["Ni", "4e", 0.5, 0.2501, 0.9126], ["Ni", "8f", 0.2514, 0.2485, 0.0818], ["Zn", "2a", 0, 0, 0.4995]], "relaxed_in": "r²SCAN", "starting_structure": "a calculated one from the Alexandria database"}, "ground_state": {"method": "r²SCAN", "program": "our DFT code", "energy_above_hull_meV_per_atom": 50, "magnetic_order": "ferromagnetic"}, "notes_on_the_results": {"notes": ["Within 1.5 eV of the Fermi level the density of states, per eV and atom and averaged over about 0.1 eV, is highest (2.94) at −1.10 eV. Within 1.5 eV of the Fermi level it is lowest (0.33) at +1.40 eV."]}, "run_times": {"this_property": ["Our DFT code, r²SCAN single point with density of states (16 atoms, 320 k-points, 1,800-point k-mesh for the density of states, spin-polarised): 3.0 min on 16 vCPUs (AMD EPYC)."]}}